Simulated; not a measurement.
{"formula": "Zn", "space_group": "P6_3/mmc", "property": "relaxed structure and ground state", "method": {"name": "AM05", "program": "VASP 6.6.1", "in_general": "The crystal is relaxed with density functional theory in VASP, a plane-wave PAW code, using AM05, a GGA functional, with spin. DFT starts from a learned potential's guess (PET-MAD or PET-OMat) where that lies near the starting structure, and from the starting structure too where the guess goes far. A few collinear magnetic orders are tried wherever a moment survives, and the relaxation keeps the starting symmetry unless such an order lowers it. All this is at 0 K, for perfectly ordered crystals, without zero-point energy, spin–orbit coupling, a Hubbard U or long-range dispersion forces. VASP gives the energies, forces and stresses, and our own optimiser moves the atoms and the cell, with the stress corrected for the finite cutoff."}, "structure": {"cell": {"a": 2.598, "c": 4.866}, "sites": [["Zn", "2c", "1/3", "2/3", 0.25]], "relaxed_in": "AM05", "starting_structure": "a measured one from the Crystallography Open Database", "before_relaxation": {"space_group": "P6_3/mmc", "cell": {"a": 2.665, "c": 4.947}, "sites": [["Zn", "2c", "1/3", "2/3", 0.25]]}}, "values": {"volume_Å3_per_atom": 14.22, "density_g_per_cm3": 7.63, "formation_energy_eV_per_atom": 0.0, "band_gap_eV": 0.0, "magnetic_order": "none"}, "measured": ["Measured at an unlisted temperature: a = 2.665 Å and c = 4.947 Å (Wyckoff, Crystal Structures, volume 1, 1963; COD 9008522). The relaxed volume is 6.5% smaller."], "notes_on_the_results": {"notes": ["Relaxed Zn: space group P6_3/mmc, 2 atoms in the primitive cell, 14.22 Å³ per atom, 7.63 g/cm³", "Neighbours: Zn has 12 Zn (6 at 2.60 and 6 at 2.86 Å) [anticuboctahedron].", "DFT ends in this structure both from the starting structure and from a learned potential's guess.", "Formation energy: 0.000 eV per atom, from hcp Zn (space group P6_3/mmc).", "Magnetism: no moments. No lower state came from starting with parallel spins.", "Band gap (AM05): none, so it is a metal. The density of states at the Fermi level, averaged over about 0.1 eV, is 0.21 per eV per atom."]}, "run_times": {"this_calculation": ["VASP, AM05 single point, 6 runs (2 atoms, light settings): from 5 s (1,800 k-points) to 10 s (196 k-points, spin-polarised) on 16 vCPUs, summing to 44 s.", "The learned potential PET-OMat, finite-difference Hessian to precondition DFT's relaxation, 7 runs (2 atoms): 8 to 10 s each on 4 vCPUs (AMD EPYC), summing to 62 s.", "VASP, AM05 relaxation, 7 runs (2 atoms): from 18 s (847 k-points, 4 steps) to 1.8 min (4,356 k-points, 9 steps) on 16 vCPUs, summing to 5.9 min.", "VASP, AM05 single point with band energies (2 atoms, 1,800 k-points, bands at 282 k-points): 13 s on 16 vCPUs (AMD EPYC).", "Together these used 1.9 vCPU-hours."]}}